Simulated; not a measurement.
{"series": "added Cl (1 for each (1×1) cell), on bare bcc (110) faces of the class: metal", "what_changes": "the material, and with it the slab's cell and thickness", "about": "These values are gathered from the members' own records, and the series may have further members that aren't given here. A pair of members is compared in the methods that have both. The methods disagree on it if two put it in opposite orders, each by more than any stated margin, and it's otherwise too close to tell if one is within that margin. Signs are counted likewise. A percentage is null where the mean size is within the margin. Agreement between methods doesn't show that they're right.", "quantities": [{"quantity": "the mean energy of 1/2 Cl₂(g) → Cl(surface), in eV", "methods_and_checks": [{"for": ["bare Fe(110), at 17.4 per nm²"], "about": "r²SCAN+rVV10, on the lowest structures that a search on learned potentials and DFT's relaxations found. A mean or a change counts from the starting surface. The cell keeps the untreated lattice, so a modified layer can be strained. Energies have no zero-point, thermal or spin–orbit terms, and none is a barrier. Against measurements, r²SCAN+rVV10 overbound atoms on metals by a mean 12% of their bonds (28% for halogens), where RPBE erred by 5%, and its shifts of levels were off by 38%. Both missed our marks."}, {"for": ["bare Mo(110), at 14.3 per nm²", "bare Ta(110), at 13.0 per nm²", "bare W(110), at 14.2 per nm²"], "about": "r²SCAN+rVV10, on the lowest structures that a search on learned potentials and DFT's relaxations found. A mean or a change counts from the starting surface. RPBE and rev-vdW-DF2 are single points on the r²SCAN+rVV10 structures and lattice, and of those only rev-vdW-DF2 has dispersion. The cell keeps the untreated lattice, so a modified layer can be strained. Energies have no zero-point, thermal or spin–orbit terms, and none is a barrier. Against measurements, r²SCAN+rVV10 overbound atoms on metals by a mean 12% of their bonds (28% for halogens), where RPBE erred by 5%, and its shifts of levels were off by 38%. Both missed our marks."}], "members": [{"member": "bare Fe(110), at 17.4 per nm²", "note": "Back bonds broken in the cell: 18. Added atoms that lie beneath a neighbour: 3. Atoms other than H, N, O, S and halogens that lie over 1.2 Å from the starting places that they best match: 3 Fe (up to 5.8 Å; 3 lifted by over 1.5 Å, and at most 5.0). DFT also reached a lower structure, which doesn't count, as Fe₂Cl₅ had come off it. The lowest that doesn't count lies 0.46 eV a cell below this one (2% of the first reaction's size). Its own record lists a doubt.", "r²SCAN+rVV10": -2.12, "RPBE": -1.35, "rev-vdW-DF2": -1.66}, {"member": "bare Mo(110), at 14.3 per nm²", "note": "Back bonds broken in the cell: 6. Added atoms that lie beneath a neighbour: 2. Atoms other than H, N, O, S and halogens that lie over 1.2 Å from the starting places that they best match: 1 Mo (up to 6.8 Å; 1 lifted by over 1.5 Å, and at most 4.8). A lifted Mo is in a nearly free MoCl₄ molecule, as its one bond to the rest is 2.77 Å long, against 2.25 for its shortest.", "r²SCAN+rVV10": -2.36, "RPBE": -1.71, "rev-vdW-DF2": -2.12}, {"member": "bare Ta(110), at 13.0 per nm²", "note": "The added atoms lie on the surface, and break none of its back bonds.", "r²SCAN+rVV10": -2.93, "RPBE": -1.99, "rev-vdW-DF2": -2.61}, {"member": "bare W(110), at 14.2 per nm²", "note": "Back bonds broken in the cell: 6. Added atoms that lie beneath a neighbour: 2. Atoms other than H, N, O, S and halogens that lie over 1.2 Å from the starting places that they best match: 1 W (up to 6.7 Å; 1 lifted by over 1.5 Å, and at most 4.3).", "r²SCAN+rVV10": -2.17, "RPBE": -1.54, "rev-vdW-DF2": -1.97}], "agreement": {"margin": 0.03, "RPBE against r²SCAN+rVV10": {"on_each_member's_sign": {"agree": 4, "disagree": 0}, "on_each_pair's_order": {"agree": 6, "disagree": 0}, "mean_difference": 0.748, "mean_absolute_difference_as_percent_of_the_mean_size": 31.2, "mean_absolute_difference_in_changes_between_members_as_percent_of_their_mean_size": 40.1}, "rev-vdW-DF2 against r²SCAN+rVV10": {"on_each_member's_sign": {"agree": 4, "disagree": 0}, "on_each_pair's_order": {"agree": 6, "disagree": 0}, "mean_difference": 0.305, "mean_absolute_difference_as_percent_of_the_mean_size": 12.7, "mean_absolute_difference_in_changes_between_members_as_percent_of_their_mean_size": 32.8}}}, {"quantity": "the change of the work function, in eV", "methods_and_checks": [{"for": ["bare Fe(110), at 17.4 per nm²"], "about": "r²SCAN+rVV10, on the lowest structures that a search on learned potentials and DFT's relaxations found. A mean or a change counts from the starting surface. The cell keeps the untreated lattice, so a modified layer can be strained. Energies have no zero-point, thermal or spin–orbit terms, and none is a barrier. Against measurements, r²SCAN+rVV10 overbound atoms on metals by a mean 12% of their bonds (28% for halogens), where RPBE erred by 5%, and its shifts of levels were off by 38%. Both missed our marks. A rebuilt layer's shift of levels depends on the structure that its search ended in, which all the methods share. In 76 such layers a second search moved it by a mean 22% (0.24 eV) in r²SCAN+rVV10, and by up to 2 eV, with a change of sign. It moved 78 plain overlayers' shifts by a mean 4%, and seven of those by 0.05 to 0.5 eV."}, {"for": ["bare Mo(110), at 14.3 per nm²", "bare W(110), at 14.2 per nm²"], "about": "r²SCAN+rVV10, on the lowest structures that a search on learned potentials and DFT's relaxations found. A mean or a change counts from the starting surface. RPBE and rev-vdW-DF2 are single points on the r²SCAN+rVV10 structures and lattice, and of those only rev-vdW-DF2 has dispersion. The cell keeps the untreated lattice, so a modified layer can be strained. Energies have no zero-point, thermal or spin–orbit terms, and none is a barrier. Against measurements, r²SCAN+rVV10 overbound atoms on metals by a mean 12% of their bonds (28% for halogens), where RPBE erred by 5%, and its shifts of levels were off by 38%. Both missed our marks. A rebuilt layer's shift of levels depends on the structure that its search ended in, which all the methods share. In 76 such layers a second search moved it by a mean 22% (0.24 eV) in r²SCAN+rVV10, and by up to 2 eV, with a change of sign. It moved 78 plain overlayers' shifts by a mean 4%, and seven of those by 0.05 to 0.5 eV."}, {"for": ["bare Ta(110), at 13.0 per nm²"], "about": "r²SCAN+rVV10, on the lowest structures that a search on learned potentials and DFT's relaxations found. A mean or a change counts from the starting surface. RPBE and rev-vdW-DF2 are single points on the r²SCAN+rVV10 structures and lattice, and of those only rev-vdW-DF2 has dispersion. The cell keeps the untreated lattice, so a modified layer can be strained. Energies have no zero-point, thermal or spin–orbit terms, and none is a barrier. Against measurements, r²SCAN+rVV10 overbound atoms on metals by a mean 12% of their bonds (28% for halogens), where RPBE erred by 5%, and its shifts of levels were off by 38%. Both missed our marks."}], "members": [{"member": "bare Fe(110), at 17.4 per nm²", "note": "Its own record lists a doubt.", "r²SCAN+rVV10": 0.5, "RPBE": 0.7, "rev-vdW-DF2": 0.59}, {"member": "bare Mo(110), at 14.3 per nm²", "r²SCAN+rVV10": 0.89, "RPBE": 0.94, "rev-vdW-DF2": 0.78}, {"member": "bare Ta(110), at 13.0 per nm²", "r²SCAN+rVV10": -1.0, "RPBE": -0.96, "rev-vdW-DF2": -0.9}, {"member": "bare W(110), at 14.2 per nm²", "RPBE": 0.77, "rev-vdW-DF2": 0.61}]}]}